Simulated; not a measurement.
{"formula": "Pd8Ge2Si", "space_group": "C2/m", "property": "electric field gradients and quadrupole couplings", "method": {"name": "r²SCAN", "program": "our DFT code", "known_error": "In our tests on 74 crystals, 83 quadrupole couplings of various elements lay typically 10% from the measured ones, and within 25% four times in five, though small ones can be far off."}, "notes": ["The gradients are for atoms at rest. Vzz is the tensor's principal value of largest size. A coupling is the size of eQVzz/h, for the isotope's tabulated quadrupole moment Q (Stone, IAEA, INDC(NDS)-0833, 2021). A site's number counts its element's sites in the structure's order."], "caution": "Some of these results are doubtful; see the notes after them.", "structure": {"cell": {"a": 14.801, "b": 4.094, "c": 5.676, "beta": 107.96}, "sites": [["Pd", "4i", 0.0936, 0, 0.4399], ["Pd", "4i", 0.1605, 0, 0.9669], ["Pd", "4i", 0.2942, 0, 0.694], ["Pd", "4i", 0.4749, 0, 0.2179], ["Ge", "4i", 0.3212, 0, 0.2969], ["Si", "2a", 0, 0, 0]], "relaxed_in": "r²SCAN", "starting_structure": "a calculated one from the Alexandria database"}, "values": {"sites": {"Pd1": {"Vzz_1e21_V_per_m2": -4.07, "asymmetry": 0.51, "isotope": "105Pd", "quadrupole_coupling_size_MHz": 64.9, "highest_NQR_line_MHz": 18.6}, "Pd2": {"Vzz_1e21_V_per_m2": 1.88, "asymmetry": 0.08, "isotope": "105Pd", "quadrupole_coupling_size_MHz": 29.9, "highest_NQR_line_MHz": 8.97}, "Pd3": {"Vzz_1e21_V_per_m2": 3.15, "asymmetry": 0.11, "isotope": "105Pd", "quadrupole_coupling_size_MHz": 50.2, "highest_NQR_line_MHz": 15.0}, "Pd4": {"Vzz_1e21_V_per_m2": 4.33, "asymmetry": 0.25, "isotope": "105Pd", "quadrupole_coupling_size_MHz": 69.1, "highest_NQR_line_MHz": 20.5}, "Ge": {"Vzz_1e21_V_per_m2": -2.66, "asymmetry": 0.45, "Vzz_axis": "at 23° to its shortest bond (to Pd)", "isotope": "73Ge", "quadrupole_coupling_size_MHz": 12.6, "highest_NQR_line_MHz": 2.07}, "Si": {"Vzz_1e21_V_per_m2": -0.76, "asymmetry": 0.66}}}, "ground_state": {"method": "r²SCAN", "program": "our DFT code", "energy_above_hull_meV_per_atom": 27, "magnetic_order": "none"}, "notes_on_the_results": {"notes": ["By Löwdin's projections, Ge's p orbital along the axis of Vzz holds 0.94 electrons, and the two across it 0.93 each on average. These counts move charge from anions to cations, so they compare only between sites with like neighbours, and to about 0.03 electron. In our tests an imbalance of under 0.2 electron followed the gradient poorly.", "The gradient at Pd1, Pd2, Pd3 and Pd4 is what is left of large parts that cancel. In our repeats of gradients over 0.3 × 10²¹ V/m² that passed our other checks, our DFT code's and VASP's sizes differed by over a quarter at 3 of 36 sites of Pd and 12 of 55 of Pt.", "At Pd1, Pd2, Pd3, Pd4 and Si, a coarser mesh of k-points may change the gradient by up to a quarter, or by 0.04 × 10²¹ V/m² where it is small."]}, "run_times": {"this_property": ["Our DFT code, r²SCAN single point with electric field gradients, 2 runs (11 atoms): 13 s (576 k-points) and 33 s (1,296 k-points) on 16 vCPUs.", "Our DFT code, r²SCAN single point (11 atoms, 576 k-points): 22 s on 16 vCPUs (AMD EPYC).", "Together these used 18 vCPU-minutes."]}}